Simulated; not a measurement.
{"formula": "Cs(NH3)NH2", "space_group": "Pnma", "property": "electronic permittivity and Born charges", "method": {"name": "HSE06 perturbation theory, with the ions held, on the structure from r²SCAN", "program": "dft", "known_error": "In our tests of HSE06 on 19 crystals without moments, the electronic permittivity was typically 2% from the measured one, and at worst 35% too low, but no tested crystal was molecular or hydrogen-bonded."}, "notes": ["The indices and the reflectance, at normal incidence, hold well below the gap and above the vibrations, and the polarisability is by Clausius and Mossotti's relation. A single permittivity is a mean over directions, and the single index and the reflectance follow from the mean electronic permittivity. The principal indices are listed lowest first, and the birefringence is their spread.", "Tensors have x along a and y in the plane of a and b, and a Born tensor is that of the atom at its site's listed position, with a row for each direction of the field. An element's sites are numbered in the structure's order.", "The structure's stability wasn't tested in HSE06.", "The remaining notes are on the crystal's structure and ground state.", "The gap in r²SCAN is typically 20 to 30% too narrow, by our tests."], "caution": "The crystal's structure or ground state is in some doubt; see the notes after the results.", "values": {"electronic_permittivity": 2.62, "refractive_index": 1.62, "principal_refractive_indices": [1.585, 1.607, 1.664], "birefringence": 0.08, "reflectance_below_the_gap": 0.056, "electronic_polarisability_Å3_per_formula_unit": 7.94, "electronic_permittivity_tensor": [[2.51, 0, 0], [0, 2.77, 0], [0, 0, 2.58]], "born_charges_e": [{"site": "Cs", "mean": 1.29, "tensor": [[1.31, 0, -0.08], [0, 1.14, 0], [-0.05, 0, 1.43]]}, {"site": "N1", "mean": -1.33, "tensor": [[-0.99, 0, 0.07], [0, -1.89, 0], [0.02, 0, -1.12]]}, {"site": "N2", "mean": -1.1, "tensor": [[-0.75, 0, 0.16], [0, -1.46, 0], [0.07, 0, -1.08]]}, {"site": "H1", "mean": 0.06, "tensor": [[0.17, 0, 0], [0, 0.3, 0], [-0.03, 0, -0.28]]}, {"site": "H2", "mean": 0.21, "tensor": [[0.1, 0, 0.16], [0, 0.21, 0], [0.05, 0, 0.32]]}, {"site": "H3", "mean": 0.03, "tensor": [[-0.35, 0, -0.04], [0, 0.26, 0], [0.01, 0, 0.19]]}, {"site": "H4", "mean": 0.42, "tensor": [[0.25, -0.23, 0.02], [-0.29, 0.72, -0.17], [0.06, -0.21, 0.28]]}]}, "structure": {"cell": {"a": 7.167, "b": 5.336, "c": 9.915}, "sites": [["Cs", "4c", 0.2205, 0.25, 0.071], ["N", "4c", 0.1426, 0.25, 0.376], ["N", "4c", 0.4945, 0.25, 0.7398], ["H", "4c", 0.1252, 0.25, 0.4784], ["H", "4c", 0.1362, 0.25, 0.756], ["H", "4c", 0.2849, 0.25, 0.3667], ["H", "8d", 0.0488, 0.5933, 0.2928]], "relaxed_in": "r²SCAN", "starting_structure": "a calculated one from the Materials Project"}, "ground_state": {"method": "r²SCAN", "program": "dft", "energy_above_hull_meV_per_atom": 0, "magnetic_order": "none"}, "notes_on_the_results": {"notes": ["The remaining notes are on the crystal's structure and ground state.", "Learned potentials relaxed some other structures of this formula and put them higher, and DFT didn't calculate them, so one may still be lower."]}, "run_times": {"this_property": ["HSE06 single point (32 atoms, 8 k-points): 13 s on 16 vCPUs (AMD EPYC).", "HSE06 DFPT permittivity and Born charges with their ground state (32 atoms, 8 k-points, further k-points of its own for the field's response): 62 s on 16 vCPUs (AMD EPYC).", "Together these used 20 vCPU-minutes."]}}